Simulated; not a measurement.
{"formula": "NiGa", "space_group": "Pm-3m", "property": "relaxed structure and ground state", "method": {"name": "r²SCAN+D3", "program": "dft", "in_general": "The crystal is relaxed with density functional theory in a plane-wave PAW code, using r²SCAN+D3, with spin. That is r²SCAN, a meta-GGA functional, with the D3(BJ) correction for dispersion forces. DFT starts from a learned potential's guess (PET-MAD or PET-OMat) where that lies near the starting structure, and from the starting structure too where the guess goes far. A few collinear magnetic orders are tried wherever a moment survives, and the relaxation keeps the starting symmetry unless such an order lowers it. All this is at 0 K, for perfectly ordered crystals, without zero-point energy, spin–orbit coupling or a Hubbard U. D3 adds an attraction between pairs of atoms, whose strength goes by their elements and their numbers of neighbours. It is used with Becke–Johnson damping and without its three-body term. D4 has one, but its pair terms differ too, since they depend on charges and have other fitted numbers. In the binding between layers, chains or molecules, that difference outweighed the triples in about half of 38 crystals that we compared. For some elements the pairs' strength can change abruptly with the number of neighbours, which put steps of up to 75 meV per atom in the energies of their measured crystals as we scaled the cells. Such steps turned up with Cr, Mn, Fe, Co, Ni, Ge, Mo, Tc, Ru, Pd, In, Sn, W, Re, Tl and Pb, though seldom with some of them."}, "notes": ["The dispersion term of r²SCAN+D3 can change abruptly with an atom's number of neighbours. As we scaled measured crystals' cells, this put steps of up to 15 meV per atom in the energies of some with Ni. We didn't check this crystal or its elements' references for such a step. One could make its cell and energy wrong."], "values": {"volume_Å3_per_atom": 11.73, "density_g_per_cm3": 9.09, "formation_energy_eV_per_atom": -0.392, "band_gap_eV": 0.0, "magnetic_order": "none"}, "structure": {"cell": {"a": 2.862}, "sites": [["Ni", "1a", 0, 0, 0], ["Ga", "1b", 0.5, 0.5, 0.5]], "relaxed_in": "r²SCAN+D3", "starting_structure": "a measured one from the Crystallography Open Database", "before_relaxation": {"space_group": "Pm-3m", "cell": {"a": 2.886}, "sites": [["Ni", "1a", 0, 0, 0], ["Ga", "1b", 0.5, 0.5, 0.5]]}}, "measured": ["Measured at an unlisted temperature: a = 2.886 Å (Guérin and Guivarc’h, Journal of Applied Physics 66, 2122, 1989; COD 1523760). The relaxed volume is 2.5% smaller."], "notes_on_the_results": {"notes": ["Relaxed NiGa: space group Pm-3m, 2 atoms in the primitive cell, 11.73 Å³ per atom, 9.09 g/cm³", "Neighbours: Ni has 8 Ga at 2.48 Å and 6 Ni at 2.86 Å. Ga has 8 Ni at 2.48 Å and 6 Ga at 2.86 Å.", "Formation energy: −0.392 eV per atom, from ferromagnetic fcc Ni (space group Fm-3m) and α-Ga (space group Cmce).", "Magnetism: no moments. No lower state came from starting with parallel spins.", "Band gap (r²SCAN+D3): none, so it is a metal. The density of states at the Fermi level, averaged over about 0.1 eV, is 0.39 per eV per atom."]}, "run_times": {"this_calculation": ["r²SCAN+D3 single point, 4 runs (2 atoms): from 3 s (500 k-points, spin-polarised) to 4 s (2,916 k-points, spin-polarised, light settings) on 4 vCPUs, summing to 14 s.", "r²SCAN+D3 relaxation, 2 runs (2 atoms): 4 s (3,456 k-points, 6 steps) and 6 s (9,826 k-points, 4 steps) on 4 vCPUs (AMD EPYC).", "r²SCAN+D3 single point with band energies (2 atoms, 2,048 k-points, bands at 288 k-points): 3 s on 4 vCPUs (AMD EPYC).", "s-dftd3, D3 dispersion energies at several volumes (2 atoms): 1 s on 4 vCPUs (AMD EPYC).", "Together these used 1.9 vCPU-minutes."]}}